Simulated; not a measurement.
{"formula": "C21H12", "space_group": "R3c", "property": "electric field gradients and quadrupole couplings", "method": {"name": "r²SCAN+rVV10", "program": "dft", "known_error": "In our tests on 74 crystals, 83 quadrupole couplings of various elements lay typically 10% from the measured ones, and within 25% four times in five, though small ones can be far off."}, "notes": ["The gradients are for atoms at rest. Vzz is the tensor's principal value of largest size. A coupling is the size of eQVzz/h, for the isotope's tabulated quadrupole moment Q (Stone, IAEA, INDC(NDS)-0833, 2021). A site's number counts its element's sites in the structure's order.", "Our tests had no ²H. Where water or a CH₃, NH₃ or NH₄ group turns, a measured coupling is an average, and can be far smaller.", "The remaining notes are on the crystal's structure and ground state.", "In a crystal of molecules, the gap in r²SCAN+rVV10 was typically 35 to 45% narrower than by G₀W₀ in our tests."], "values": {"sites": {"C1": {"Vzz_1e21_V_per_m2": 1.25, "asymmetry": 0.45}, "C2": {"Vzz_1e21_V_per_m2": 2.14, "asymmetry": 0.19}, "C3": {"Vzz_1e21_V_per_m2": 2.69, "asymmetry": 0.2}, "C4": {"Vzz_1e21_V_per_m2": 2.45, "asymmetry": 0.7}, "C5": {"Vzz_1e21_V_per_m2": 2.73, "asymmetry": 0.2}, "C6": {"Vzz_1e21_V_per_m2": 2.24, "asymmetry": 0.2}, "C7": {"Vzz_1e21_V_per_m2": 2.39, "asymmetry": 0.72}, "H1": {"Vzz_1e21_V_per_m2": 2.74, "asymmetry": 0.03, "Vzz_axis": "towards a neighbouring C", "isotope": "2H", "quadrupole_coupling_size_MHz": 0.189, "highest_NQR_line_MHz": 0.143}, "H2": {"Vzz_1e21_V_per_m2": 2.75, "asymmetry": 0.03, "Vzz_axis": "towards a neighbouring C", "isotope": "2H", "quadrupole_coupling_size_MHz": 0.19, "highest_NQR_line_MHz": 0.144}, "H3": {"Vzz_1e21_V_per_m2": 2.92, "asymmetry": 0.07, "Vzz_axis": "towards a neighbouring C", "isotope": "2H", "quadrupole_coupling_size_MHz": 0.202, "highest_NQR_line_MHz": 0.155}, "H4": {"Vzz_1e21_V_per_m2": 2.84, "asymmetry": 0.07, "Vzz_axis": "towards a neighbouring C", "isotope": "2H", "quadrupole_coupling_size_MHz": 0.196, "highest_NQR_line_MHz": 0.151}}}, "structure": {"cell": {"a": 16.435, "c": 7.479}, "sites": [["C", "18b", 0.0098, 0.2037, 0], ["C", "18b", 0.0401, 0.223, 0.5275], ["C", "18b", 0.0449, 0.0984, 0.3787], ["C", "18b", 0.0916, 0.1857, 0.9619], ["C", "18b", 0.0985, 0.0464, 0.8787], ["C", "18b", 0.1638, 0.4371, 0.1937], ["C", "18b", 0.1853, 0.0778, 0.9609], ["H", "18b", 0.0102, 0.2243, 0.1393], ["H", "18b", 0.0137, 0.2605, 0.9165], ["H", "18b", 0.0442, 0.4506, 0.266], ["H", "18b", 0.1351, 0.371, 0.2658]], "relaxed_in": "r²SCAN+rVV10", "starting_structure": "a measured one from the Crystallography Open Database"}, "ground_state": {"method": "r²SCAN+rVV10", "program": "dft", "energy_above_hull_meV_per_atom": 208, "magnetic_order": "none"}, "run_times": {"this_property": ["r²SCAN+rVV10 single point with electric field gradients (66 atoms, 80 k-points): 22 s on 16 vCPUs (Intel Xeon)."]}}